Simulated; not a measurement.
{"formula": "Y8RuGa2", "space_group": "C2/m", "property": "orbital make-up of the electronic states", "method": {"name": "r²SCAN, with Löwdin's projections of the states", "program": "our DFT code", "known_error": "In our tests on 61 crystals, our DFT code and VASP agreed within 0.05 eV on a centre and 1 point on a share nine times in ten, but another choice of orbitals often changes a share by 10 to 60% of itself, and typically moves a centre by 0.1 eV, or by 0.3 for an early metal's d and 0.7 for a metal's p."}, "notes": ["Our DFT code projects the states on free atoms' orbitals, made orthogonal by Löwdin's method, and our own script averages over energy, so counts and shares are approximate.", "A shell's centre is the mean energy of the middle 80% of its filled states, over all its element's atoms, and its marks are the means around their 10% and 90% points. Its count includes its share of the bonds, so a formally empty shell has one too.", "Energies are from the Fermi level, and states are counted down to −12 eV, or −17 for Y 4d, Ga 4s and Ga 4p. A shell may have gaps between its marks, so its centre is a mean and needn't be a level. Weight in a distant band can pull a mark far out, and the centre too.", "Densities of states are of both spins, and are converged to about 5%, except beside narrow peaks and in dips. Those at the Fermi level are averaged over about 0.1 eV, so beside a steep edge they take in its tail.", "The rest of the states lies in shells that aren't named, such as most elements' outer s, or in no orbital, as between the atoms. Most metals' empty p shells aren't projected on, so their neighbours' counts and shares take in part of that weight.", "The d shell of Y is wide enough to take in part of the neighbours' states, so its weight in the filled states and at the Fermi level can be too high."], "caution": "The crystal's structure or ground state is in some doubt; see the notes after the results.", "values": {"filled_shells": {"Y 4d": {"electrons_per_atom": 2.0, "centre_eV": -1.39, "lower_mark_eV": -3.4, "upper_mark_eV": -0.2}, "Ru 4d": {"electrons_per_atom": 7.5, "centre_eV": -1.97, "lower_mark_eV": -2.5, "upper_mark_eV": -1.3}, "Ga 4s": {"electrons_per_atom": 1.2, "centre_eV": -6.36, "lower_mark_eV": -6.9, "upper_mark_eV": -4.7}, "Ga 4p": {"electrons_per_atom": 2.6, "centre_eV": -1.76, "lower_mark_eV": -3.1, "upper_mark_eV": -0.6}}, "states_at_the_fermi_level_per_eV_per_atom": 0.65, "mean_states_per_eV_per_atom_in_ranges_from_the_fermi_level": {"−1.5 to 0 eV": 0.83, "−0.3 to 0 eV": 0.86, "0 to 0.3 eV": 0.79, "0 to 1.5 eV": 1.03}, "shares_at_the_fermi_level_percent": {"Y 4d": 79, "Ga 4p": 7, "Ru 4d": 4, "the rest": 10}, "states_at_the_fermi_level_per_eV_per_atom_of_its_element": {"Y 4d": 0.71, "Ru 4d": 0.3, "Ga 4s": 0.014, "Ga 4p": 0.24}}, "structure": {"cell": {"a": 18.289, "b": 4.985, "c": 6.653, "beta": 104.05}, "sites": [["Y", "4i", 0.0879, 0, 0.4467], ["Y", "4i", 0.1542, 0, 0.9728], ["Y", "4i", 0.2928, 0, 0.6813], ["Y", "4i", 0.4748, 0, 0.2106], ["Ru", "2a", 0, 0, 0], ["Ga", "4i", 0.3135, 0, 0.256]], "relaxed_in": "r²SCAN", "starting_structure": "a calculated one from the Alexandria database"}, "ground_state": {"method": "r²SCAN", "program": "our DFT code", "energy_above_hull_meV_per_atom": 76, "magnetic_order": "ferromagnetic", "kind_of_order_is_decided_in_this_method": false}, "notes_on_the_results": {"notes": ["Within 1.5 eV of the Fermi level the density of states, per eV and atom and averaged over about 0.1 eV, is highest (1.35) at +1.25 eV. Within 1.5 eV of the Fermi level it is lowest (0.65) at the Fermi level.", "The remaining notes are on the crystal's structure and ground state.", "The magnetic order is undecided, since the lowest states are too close to rank with confidence. DFT often gives a metal weak moments that the real one lacks, so this one's may not be real."]}, "run_times": {"this_property": ["Our DFT code, r²SCAN single point with density of states (11 atoms, 384 k-points, 1,960-point k-mesh for the density of states, spin-polarised): 3.2 min on 16 vCPUs (AMD EPYC)."]}}